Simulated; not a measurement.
{"formula": "YNbO4", "space_group": "I4_1/a", "property": "point defect", "of": {"defect": "Nb on Y's site"}, "method": {"name": "DD-RSH-CAM supercell at one k-point, with the atoms held where r²SCAN left them after a search in PBEsol, and corrected for its size", "program": "VASP 6.6.1, with our DFT code for the band gap and the permittivities, and pydefect 0.10.1 for the correction", "known_error": "This sort of defect wasn't checked systematically, but donors' levels deeper than 0.1 eV were 0.4 eV from measured ones on average, and anion vacancies' 0.2 eV."}, "notes": ["Charges from +2 to −2 were calculated, in a supercell of 60 atoms whose images lie 9.9 Å apart. There, at one mean-value k-point, away from Γ, VASP relaxed 17 defect structures with PBEsol, and then, with r²SCAN, the best at each charge that the defect held. A relaxation stops, often at its first step in the second functional, once it is predicted to gain under 4 meV more in the first or 8 meV in the second, and that gain is counted. One that runs out of steps may have up to 50 meV left. The size correction (after Kumagai and Oba) uses a static permittivity of 14 to 21 by axis.", "Where Nb has a partly filled d or f shell, its levels are less sure, since its structures and spins are r²SCAN's, and a hybrid too can misplace such a shell.", "Each charge's spin was chosen in PBEsol, at a k-point that splits degenerate levels, so a higher one may be the true one. Places off the site weren't searched at a charge of +2, and so small an ion may lie lower at one. Only the nearest neighbours are listed, so longer bonds may be left out.", "The remaining notes are on the crystal's structure and ground state.", "A measured crystal that otherwise matches it is reported with a distortion to a lower symmetry, which the calculated one lacks.", "In a wide-gap oxide of Ti, V, Nb, Ta, Mo or W, the gap in r²SCAN is typically 0 to 15% below the measured edge of absorption, by our tests."], "caution": "Some of these results are doubtful; see the notes after them.", "structure": {"origin_choice": 2, "cell": {"a": 5.198, "c": 10.983}, "sites": [["Y", "4a", 0, 0.25, 0.125], ["Nb", "4b", 0, 0.25, 0.625], ["O", "16f", 0.1774, 0, 0.2853]], "relaxed_in": "r²SCAN", "starting_structure": "a calculated one from the Materials Project"}, "values": {"host_band_gap_eV": 6.63, "stable_charges": [2, 1, 0, -1], "transition_levels": [{"charges": "+2/+1", "above_valence_band_eV": 3.86, "below_conduction_band_eV": 2.77}, {"charges": "+1/0", "above_valence_band_eV": 4.68, "below_conduction_band_eV": 1.95}, {"charges": "0/-1", "above_valence_band_eV": 5.75, "below_conduction_band_eV": 0.88}]}, "ground_state": {"method": "r²SCAN", "program": "our DFT code", "energy_above_hull_meV_per_atom": 0, "magnetic_order": "none"}, "notes_on_the_results": {"notes": ["VASP then ran DD-RSH-CAM on five of the defect's structures and on the perfect cell, with the atoms held. Those are the states that were stable in r²SCAN or might become so, and the hybrid hasn't tested any other charge. The valence-band top is the perfect cell's highest level, moved by r²SCAN's step from its k-point to the true top, and the gap of 6.6 eV is DD-RSH-CAM's by our DFT code. DD-RSH-CAM's share of exact exchange falls from 100% at short range to 23% at long range, which is the inverse of the crystal's electronic permittivity, and is half way between at 0.3 Å. Where a band edge is made of d levels whose shell isn't full, DD-RSH-CAM's gap can be far too wide: by 1 to 3 eV in the monoxides from MnO to NiO (Liu et al., 2020, J. Phys.: Condens. Matter 32, 015502). In our tests it is 0.7 eV too wide in TiO₂, whose shell is empty, and in LiCoO₂, whose cobalt has no moment, it is 6.5 eV where HSE06 gives 4.2.", "As the Fermi level rises through the gap, the defect's charge goes from +2 to +1, then 0, then −1. (+2/+1) lies 3.86 eV above the valence-band top and 2.77 eV below the conduction-band bottom. (+1/0) lies 4.68 eV above the valence-band top and 1.95 eV below the conduction-band bottom. (0/−1) lies 5.75 eV above the valence-band top and 0.88 eV below the conduction-band bottom.", "Counting from the valence-band top, the study from r²SCAN's energies, in HSE06's gap of 5.5 eV, has (+2/+1) at 3.47 eV; (+1/0) at 4.06 eV; (0/−1) at 4.86 eV. That puts (+2/+1) 1.99 eV, (+1/0) 1.40 eV and (0/−1) 0.59 eV below HSE06's conduction-band bottom. Not all of that study's levels are settled.", "At a charge of +2, it has 8 O at 2.01 to 2.34 Å, where Y had 8 O at 2.34 to 2.37 Å. At a charge of +1, with one unpaired electron and 90% of the atoms' spin on one Nb, it has 8 O at 2.13 to 2.30 Å, where Y had 8 O at 2.34 to 2.37 Å. At a charge of 0, with two unpaired electrons and 85% of the atoms' spin on one Nb, it has 8 O at 2.19 to 2.37 Å, where Y had 8 O at 2.34 to 2.37 Å. At a charge of −1, with three unpaired electrons and 86% of the atoms' spin on two Nb, it has 8 O at 2.17 to 2.39 Å, where Y had 8 O at 2.34 to 2.37 Å.", "In DD-RSH-CAM some of the charge is in a band at a charge of −2, so that state is left out.", "At a charge of −1, DD-RSH-CAM leaves a force of 2.0 eV/Å, net of any in the perfect cell, on an atom, so that state might gain up to some tenths of an eV by relaxing.", "In the study in r²SCAN, the last electron at a charge of −1 is bound hardly more deeply, if at all, than one that traps itself in the perfect crystal, which gains 0.70 eV with its self-interaction avoided. So it may belong or pass to the host, and that charge may not be stable.", "Another form of this crystal is 3 meV per atom lower, so this one may be unstable to a distortion that this supercell can't hold."]}, "run_times": {"this_property": ["Our DFT code, r²SCAN DFPT permittivity and Born charges with their ground state (12 atoms, 75 k-points, further k-points of its own for the field's response): 7 s on 16 vCPUs (AMD EPYC).", "Our DFT code, RPA@r²SCAN dielectric matrix at one q-point with its ground state (12 atoms, 9 k-points, 1,332 empty bands, 150 eV screening cutoff): 19 s on 16 vCPUs (AMD EPYC).", "Our DFT code, DD-RSH-CAM single point (12 atoms, 32 k-points): 12 s on 16 vCPUs (AMD EPYC).", "Our DFT code, DD-RSH-CAM's screened stand-in single point with band energies (12 atoms, 32 k-points, bands at 3 k-points): 31 s on 16 vCPUs (AMD EPYC).", "Our DFT code, r²SCAN single point (12 atoms, 75 k-points): 5 s on 4 vCPUs (AMD EPYC).", "Our DFT code, HSE06 single point with band energies (12 atoms, 32 k-points, bands at 3 k-points): 29 s on 16 vCPUs (AMD EPYC).", "Our DFT code, r²SCAN single point with band energies (12 atoms, 128 k-points, bands at 4 k-points): 8 s on 4 vCPUs (AMD EPYC).", "Our DFT code, r²SCAN DFPT Γ-point phonons, permittivity and Born charges with their ground state (12 atoms, 75 k-points, further k-points of its own for the field's response): 14 s on 16 vCPUs (AMD EPYC).", "pydefect, finite-size charge corrections, 19 runs: 2 to 3 s each on 4 vCPUs, summing to 46 s.", "Its runs, timed or not, include those on the perfect crystal, and the semilocal search for the defect's structures."]}}